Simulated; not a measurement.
{"formula": "ZnMn2S4", "space_group": "Fd-3m", "property": "relaxed structure and formation energy", "method": {"name": "r²SCAN", "program": "dft", "known_error": "On magnetic metals in our tests, it missed measured formation enthalpies by 0.08 eV per atom and volumes by 2% on average. Its competing phases and elements may have used any of our builds. Put on one zero, their energies agreed within 0.13 meV per atom in nine of ten, but about one magnetic run in fifty ended in another state."}, "notes": ["A learned potential took the relaxation's first steps, and DFT finished it. No distortion of lower symmetry was looked for, except any that an order of spins or orbitals brings, so the crystal may be unstable against one.", "The hull is built from a list of measured and predicted phases of these elements, in the same method. Most of those were relaxed by a learned potential and then loosely by DFT, which in a few left the potential's cell as it was.", "In our tests the cohesive energies of 22 transition metals missed by 0.4 eV per atom on average, and a compound carries its elements' errors in proportion.", "The states at the Fermi level are averaged over about 0.1 eV.", "The formation energy is relative to hcp Zn, antiferromagnetic δ-Mn (lower in r²SCAN than its usual form) and orthorhombic S₈.", "Our list of phases has no other structure of this formula, so none was compared.", "Without a U, r²SCAN can turn an insulating sulfide or selenide with moments into a metal, as r²SCAN did GaV₄S₈ in our tests, though most such metals had no gap in HSE06 either.", "r²SCAN can give a metal moments that are too large, or that the real one lacks, and can choose the wrong order."], "caution": "Some of these results are doubtful; see the notes after them.", "values": {"formation_energy_eV_per_atom": -0.897, "energy_above_hull_meV_per_atom": 39, "cohesive_energy_eV_per_atom": 3.72, "band_gap_eV": 0.0, "states_at_fermi_level_per_eV_per_atom": 0.43, "unenhanced_sommerfeld_coefficient_mJ_per_K2_per_mol_of_atoms": 1.0, "density_g_per_cm3": 3.9, "volume_Å3_per_atom": 18.47, "magnetic_order": "ferromagnetic", "kind_of_order_is_decided_in_this_method": true, "net_moment_μB_per_formula_unit": 8.0, "dimensions_of_bonding": 3, "is_polar": false, "nearest_neighbours_Å": {"Zn–S": 2.33, "Mn–S": 2.45}, "neighbours": {"Zn": "4 S at 2.33 Å [ZnS₄ tetrahedron]", "Mn": "6 S at 2.45 Å [MnS₆ octahedron, angles 86 to 94°]", "S": "1 Zn at 2.33 Å and 3 Mn at 2.45 Å"}, "shortest_distances_of_other_pairs_Å": {"Mn–Mn": 3.58}, "lowest_mixture_of_other_formulas": [{"formula": "MnS2", "space_group": "P-3m1", "share_of_atoms": 0.429, "formation_energy_eV_per_atom": -0.782, "structure_is_by_analogy": true}, {"formula": "MnS", "space_group": "F-43m", "share_of_atoms": 0.286, "formation_energy_eV_per_atom": -1.12, "structure_is_from": "the Materials Project"}, {"formula": "ZnS", "space_group": "F-43m", "share_of_atoms": 0.286, "formation_energy_eV_per_atom": -0.982, "structure_is_from": "the Materials Project"}], "energy_above_that_mixture_meV_per_atom": 39}, "structure": {"origin_choice": 2, "cell": {"a": 10.114}, "sites": [["Zn", "8a", 0.125, 0.125, 0.125], ["Mn", "16d", 0.5, 0.5, 0.5], ["S", "32e", 0.2579, 0.2579, 0.2579]], "relaxed_in": "r²SCAN", "before_relaxation": {"source": "a calculated one from the Materials Project", "space_group": "Fd-3m", "origin_choice": 2, "cell": {"a": 10.129}, "sites": [["Zn", "8a", 0.125, 0.125, 0.125], ["Mn", "16d", 0.5, 0.5, 0.5], ["S", "32e", 0.2591, 0.2591, 0.2591]]}}, "notes_on_the_results": {"notes": ["Through its 4 S, Zn shares corners with 12 Mn. Through its 6 S, Mn shares edges with 6 Mn, and corners with 6 Zn.", "The MnS in the mixture lies 45 meV per atom below its usual form, which is in space group Fm-3m (COD 9008675).", "The relaxed crystal is itself among the listed phases, one from the Materials Project, and the Materials Project or the COD lists a sample in its space group.", "The Mn ions lie on a symmetry axis and, by a rough count from the net moment, may have their d level partly filled, and no run started from a Jahn–Teller distortion that alternates from ion to ion. So r²SCAN could have missed a gap that needs such a distortion, or an order of the orbitals or charges."]}, "run_times": {"relaxation_and_ground_state": ["r²SCAN single point, 3 runs (14 atoms, spin-polarised): from 7 s (4×4×4 k-mesh) to 25 s (7×7×7 k-mesh) on 4 vCPUs (AMD EPYC), summing to 51 s.", "r²SCAN single point, 5 runs (spin-polarised): from 9 s (14 atoms, 6×6×6 k-mesh, light settings) to 18 s (28 atoms, 108 k-points, light settings) on 16 vCPUs (AMD EPYC), summing to 66 s.", "r²SCAN relaxation, 2 runs (14 atoms, 6×6×6 k-mesh, spin-polarised): 9 s (5 steps) and 18 s (6 steps) on 16 vCPUs (AMD EPYC).", "r²SCAN single point (14 atoms, 75 k-points, spin-polarised): 10 s on 4 vCPUs (AMD EPYC).", "r²SCAN relaxation, 3 runs (14 atoms, spin-polarised): from 13 s (144 k-points, 4 steps) to 22 s (7×7×7 k-mesh, 6 steps) on 16 vCPUs (AMD EPYC), summing to 57 s.", "r²SCAN single point with band energies (14 atoms, 7×7×7 k-mesh, bands at 47 k-points, spin-polarised): 13 s on 16 vCPUs (AMD EPYC).", "r²SCAN single point with band energies (14 atoms, 7×7×7 k-mesh, bands at 2 k-points, spin-polarised): 16 s on 4 vCPUs (AMD EPYC).", "Together these used 49 vCPU-minutes."]}}